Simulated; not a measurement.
{"formula": "Cs2Tl2MnCl6", "space_group": "C2/m", "property": "orbital make-up of the electronic states", "method": {"name": "r²SCAN+U+rVV10 (U = 1.7 eV on Mn), with Löwdin's projections of the states", "program": "our DFT code", "known_error": "In our tests on eleven compounds of Cr to Ni, VASP's U, which acts on other orbitals than our DFT code's, gave the d states 1 to 9 points more of the valence edge, in one made the lowest empty state another band's, and moved the d states' centre up by up to 0.4 eV and the anion's p down by up to 0.6 in the five where those were compared, while another choice of orbitals often changes a share by 10 to 60% of itself."}, "notes": ["Our DFT code projects the states on free atoms' orbitals, made orthogonal by Löwdin's method, and our own script averages over energy, so counts and shares are approximate.", "A shell's centre is the mean energy of the middle 80% of its filled states, over all its element's atoms, and its marks are the means around their 10% and 90% points. Its count includes its share of the bonds, so a formally empty shell has one too.", "Energies are from the valence-band top, and states are counted down to −12 eV, or −17 for Cs 5p, Tl 6s, Tl 6p and Cl 3p. A shell may have gaps between its marks, so its centre is a mean and needn't be a level. Weight in a distant band can pull a mark far out, and the centre too.", "The U lowers the filled states of the shell that it acts on and raises the empty ones, so these figures depend on its size.", "The shares of the highest filled and the lowest empty state are means over any states that are degenerate with them. Those within 0.3 eV can differ, since a flatter band nearby can outweigh that state.", "The rest of the states lies in shells that aren't named, such as most elements' outer s, or in no orbital, as between the atoms. Most metals' empty p shells aren't projected on, so their neighbours' counts and shares take in part of that weight.", "The empty d shell of Cs isn't projected on, so the other atoms' shares take in part of that weight.", "These states are calculated without spin–orbit coupling, which would split Cs 5p and Tl 6p.", "The remaining notes are on the crystal's structure and ground state.", "In our tests on five chlorides and bromides, the gap in r²SCAN with a U was up to 1.5 eV too narrow.", "With spin–orbit coupling a gap in r²SCAN+U+rVV10 is usually too narrow, so it needn't be nearer the real one than the gap without.", "r²SCAN+U+rVV10 can choose the wrong magnetic order, or give one to a crystal that really has none."], "caution": "The crystal's structure or ground state is in some doubt; see the notes after the results.", "structure": {"cell": {"a": 8.546, "b": 13.3, "c": 6.953, "beta": 111.72}, "sites": [["Cs", "4g", 0, 0.3478, 0], ["Tl", "4h", 0, 0.1806, 0.5], ["Mn", "2a", 0, 0, 0], ["Cl", "4i", 0.1643, 0, 0.7569], ["Cl", "8j", 0.2026, 0.1352, 0.2231]], "relaxed_in": "r²SCAN+U+rVV10 (U = 1.7 eV on Mn)", "starting_structure": "a calculated one from the Alexandria database"}, "values": {"filled_shells": {"Cs 5p": {"electrons_per_atom": 6.0, "centre_eV": -7.3, "lower_mark_eV": -7.5, "upper_mark_eV": -6.9}, "Tl 6s": {"electrons_per_atom": 1.9, "centre_eV": -3.64, "lower_mark_eV": -4.9, "upper_mark_eV": -0.7}, "Tl 6p": {"electrons_per_atom": 0.8, "centre_eV": null, "lower_mark_eV": null, "upper_mark_eV": -1.3}, "Mn 3d": {"electrons_per_atom": 5.2, "centre_eV": -2.79, "lower_mark_eV": -3.8, "upper_mark_eV": -0.7}, "Cl 3p": {"electrons_per_atom": 5.6, "centre_eV": -2.05, "lower_mark_eV": -3.7, "upper_mark_eV": -1.0}}, "shares_within_0.3_eV_of_the_valence_band_top_percent": {"Cl 3p": 63, "Mn 3d": 25, "Tl 6s": 9, "Tl 6p": 1, "the rest": 2}, "shares_within_0.3_eV_of_the_conduction_band_bottom_percent": {"Tl 6p": 76, "Cl 3p": 5, "Mn 3d": 2, "the rest": 17}, "shares_of_the_highest_filled_state_percent": {"Cl 3p": 65, "Mn 3d": 20, "Tl 6s": 14, "the rest": 1}, "shares_of_the_lowest_empty_state_percent": {"Tl 6p": 76, "Cl 3p": 4, "Tl 6s": 1, "the rest": 20}, "other_spins_edge_below_the_valence_band_top_eV": 0.48, "other_spins_edge_above_the_conduction_band_bottom_eV": 0.01, "top_and_bottom_have_opposite_spins": false}, "ground_state": {"method": "r²SCAN+U+rVV10", "program": "our DFT code", "energy_above_hull_meV_per_atom": 90, "magnetic_order": "ferromagnetic", "kind_of_order_is_decided_in_this_method": false}, "notes_on_the_results": {"notes": ["Part of Tl 6p lies far down, among the s bands, which pull its lower mark down to −14.5 eV, and can pull its centre too, which comes out at −4.71 eV, so neither is given as a value.", "The highest energy at which Cs 5p holds most of the states is −7.04 eV, and the next band begins 2.00 eV above that.", "The remaining notes are on the crystal's structure and ground state.", "The magnetic order is undecided, since the lowest states are too close to rank with confidence."]}, "run_times": {"this_property": ["Our DFT code, r²SCAN+U+rVV10 single point with density of states (11 atoms, 4×4×4 k-mesh, 576-point k-mesh for the density of states, spin-polarised): 95 s on 16 vCPUs (Intel Xeon)."]}}